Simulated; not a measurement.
{"formula": "Na2In2GeSe6", "space_group": "Cc", "property": "formation and cohesive energy", "units": {"formation energy": "eV per atom", "cohesive energy": "eV per atom"}, "notes": ["The measured volume is a single paper's, mostly at room temperature, and other papers' can differ from it by 1 or 2%.", "These energies are for 0 K, without zero-point motion, and without spin–orbit coupling unless their method names it.", "The starting structure is a measured one from the Crystallography Open Database, with 22 atoms in the primitive cell.", "A method without structure_from relaxed the crystal itself. Its time sums all of its runs on this crystal, with any search of magnetic orders. A method with structure_from starts from that ground state, whose runs its time leaves out, and so does one with relaxed_again_from, which then relaxes the crystal by its own method. Runs on elements and free atoms, which many crystals share, are mostly left out too. Machines differ, so like runs' times can differ severalfold. K-points are counted before symmetry."], "calculated": {"the local density approximation": [{"method": "LDA", "program": "our DFT code", "notes": ["Its PAW files were made for PBE, and in tests two programs' LDA formation energies typically differed by 0.01 eV per atom, and by 0.02 in oxides."], "values": {"formation energy": -0.641}, "volume_above_measured_percent": -4.7, "vCPU_hours": 0.51, "longest_run": "Our DFT code, LDA single point (22 atoms, 18 k-points, spin-polarised): 65 s on 4 vCPUs (AMD EPYC)"}], "GGAs": [{"method": "AM05", "program": "VASP 6.6.1", "values": {"formation energy": -0.676}, "volume_above_measured_percent": 4.9}, {"method": "BLYP", "program": "our DFT code", "values": {"formation energy": -0.738}, "volume_above_measured_percent": 15.5, "vCPU_hours": 0.73, "longest_run": "Our DFT code, BLYP relaxation (22 atoms, 15 k-points, 7 steps): 48 s on 16 vCPUs (Intel Xeon)"}, {"method": "PBE", "program": "VASP 6.6.1", "values": {"formation energy": -0.694}, "volume_above_measured_percent": 7.8}, {"method": "PBE", "program": "our DFT code", "values": {"formation energy": -0.696}, "volume_above_measured_percent": 7.7, "vCPU_hours": 0.69, "longest_run": "Our DFT code, PBE single point (22 atoms, 64 k-points): 46 s on 16 vCPUs (Intel Xeon)"}, {"method": "PBEsol", "program": "our DFT code", "values": {"formation energy": -0.656}, "volume_above_measured_percent": 0.8, "vCPU_hours": 0.54, "longest_run": "Our DFT code, PBEsol single point (22 atoms, 18 k-points, spin-polarised): 42 s on 4 vCPUs (AMD EPYC)"}, {"method": "PBEsol", "program": "VASP 6.6.1", "values": {"formation energy": -0.653}, "volume_above_measured_percent": 0.9}, {"method": "revPBE", "program": "our DFT code", "values": {"formation energy": -0.685}, "volume_above_measured_percent": 13.7, "vCPU_hours": 0.87, "longest_run": "Our DFT code, revPBE single point (22 atoms, 18 k-points, spin-polarised): 67 s on 4 vCPUs (AMD EPYC)"}, {"method": "RPBE", "program": "our DFT code", "values": {"formation energy": -0.683}, "volume_above_measured_percent": 15.0, "vCPU_hours": 0.82, "longest_run": "Our DFT code, RPBE single point (22 atoms, 18 k-points, spin-polarised): 65 s on 4 vCPUs (AMD EPYC)"}], "GGAs with dispersion forces": [{"method": "BEEF-vdW", "program": "VASP 6.6.1", "values": {"formation energy": -0.702}, "volume_above_measured_percent": 8.7}, {"method": "optB86b-vdW", "program": "VASP 6.6.1", "values": {"formation energy": -0.665}, "volume_above_measured_percent": 1.5}, {"method": "optB88-vdW", "program": "VASP 6.6.1", "values": {"formation energy": -0.69}, "volume_above_measured_percent": 2.9}, {"method": "PBE+D3", "program": "our DFT code", "values": {"formation energy": -0.667}, "volume_above_measured_percent": -1.1, "vCPU_hours": 0.46, "longest_run": "Our DFT code, PBE+D3 single point (22 atoms, 18 k-points, spin-polarised): 39 s on 4 vCPUs (AMD EPYC)"}, {"method": "rev-vdW-DF2", "program": "VASP 6.6.1", "values": {"formation energy": -0.66}, "volume_above_measured_percent": 2.1}, {"method": "revPBE+D3", "program": "our DFT code", "values": {"formation energy": -0.66}, "volume_above_measured_percent": -3.2, "vCPU_hours": 0.45, "longest_run": "Our DFT code, revPBE+D3 single point (22 atoms, 18 k-points, spin-polarised): 37 s on 4 vCPUs (AMD EPYC)"}, {"method": "rVV10", "program": "VASP 6.6.1", "values": {"formation energy": -0.65}, "volume_above_measured_percent": 3.9}, {"method": "vdW-DF-cx", "program": "VASP 6.6.1", "values": {"formation energy": -0.648}, "volume_above_measured_percent": 1.0}, {"method": "vdW-DF2", "program": "VASP 6.6.1", "values": {"formation energy": -0.702}, "volume_above_measured_percent": 12.1}, {"method": "vdW-DF3-opt2", "program": "VASP 6.6.1", "values": {"formation energy": -0.651}, "volume_above_measured_percent": 0.9}], "meta-GGAs": [{"method": "LAK", "program": "VASP 6.6.1", "values": {"formation energy": -0.859}, "volume_above_measured_percent": 6.0}, {"method": "MS2", "program": "VASP 6.6.1", "values": {"formation energy": -0.722}, "volume_above_measured_percent": 2.9}, {"method": "revTPSS", "program": "VASP 6.6.1", "notes": ["In our tests this functional took one or more elements, which it isn't run on, to energies that seem too low by over 0.1 eV per atom. A compound could do the same."], "values": {"formation energy": -0.724}, "volume_above_measured_percent": 4.4}, {"method": "r²SCAN", "program": "our DFT code", "values": {"formation energy": -0.846, "cohesive energy": 3.21}, "volume_above_measured_percent": 3.7, "vCPU_hours": 1.2, "longest_run": "Our DFT code, r²SCAN single point with band energies (22 atoms, 18 k-points, bands at 50 k-points): 77 s on 16 vCPUs (Intel Xeon)"}, {"method": "r²SCAN", "program": "VASP 6.6.1", "values": {"formation energy": -0.847, "cohesive energy": 3.21}, "volume_above_measured_percent": 3.3}, {"method": "r²SCAN", "program": "ABINIT 10.8.3", "values": {"formation energy": -0.842}, "volume_above_measured_percent": 3.8}, {"method": "r²SCAN+D3", "program": "our DFT code", "values": {"formation energy": -0.838}, "volume_above_measured_percent": 0.0, "vCPU_hours": 0.73, "longest_run": "Our DFT code, r²SCAN+D3 relaxation (22 atoms, 18 k-points, 7 steps): 35 s on 16 vCPUs (AMD EPYC)"}, {"method": "r²SCAN+D4", "program": "our DFT code", "values": {"formation energy": -0.841}, "volume_above_measured_percent": 1.3, "vCPU_hours": 0.84, "longest_run": "Our DFT code, r²SCAN+D4 relaxation (22 atoms, 15 k-points, 7 steps): 40 s on 16 vCPUs (Intel Xeon)"}, {"method": "r²SCAN+rVV10", "program": "our DFT code", "values": {"formation energy": -0.822, "cohesive energy": 3.35}, "volume_above_measured_percent": 0.3, "vCPU_hours": 1.0, "longest_run": "Our DFT code, r²SCAN+rVV10 single point (22 atoms, 64 k-points): 41 s on 16 vCPUs (Intel Xeon)"}, {"method": "SCAN", "program": "VASP 6.6.1", "values": {"formation energy": -0.798}, "volume_above_measured_percent": 2.2}], "hybrid functionals": [{"method": "B3LYP", "program": "our DFT code", "values": {"formation energy": -0.846}, "volume_above_measured_percent": 10.9, "vCPU_hours": 2.6, "longest_run": "Our DFT code, r²SCAN single point with band energies (22 atoms, 18 k-points, bands at 51 k-points): 89 s on 16 vCPUs (Intel Xeon)"}, {"method": "HSE06", "program": "our DFT code", "values": {"formation energy": -0.809}, "volume_above_measured_percent": 5.2, "vCPU_hours": 2.0, "longest_run": "Our DFT code, HSE06 relaxation (22 atoms, 15 k-points, 5 steps): 57 s on 32 vCPUs (AMD EPYC)"}, {"method": "HSE06", "program": "VASP 6.6.1", "values": {"formation energy": -0.813}, "volume_above_measured_percent": 5.3}, {"method": "HSE06+D3", "program": "our DFT code", "values": {"formation energy": -0.794}, "volume_above_measured_percent": -4.6, "vCPU_hours": 1.9, "longest_run": "Our DFT code, HSE06+D3 relaxation (22 atoms, 15 k-points, 8 steps): 1.9 min on 16 vCPUs (AMD EPYC)"}, {"method": "HSEsol", "program": "our DFT code", "values": {"formation energy": -0.797}, "volume_above_measured_percent": 0.7, "vCPU_hours": 9.1, "longest_run": "Our DFT code, HSEsol relaxation (22 atoms, 15 k-points, 5 steps): 12 min on 32 vCPUs (AMD EPYC)"}, {"method": "PBE0", "program": "our DFT code", "values": {"formation energy": -0.822}, "volume_above_measured_percent": 4.9, "vCPU_hours": 3.0, "longest_run": "Our DFT code, PBE0 relaxation (22 atoms, 15 k-points, 7 steps): 2.2 min on 32 vCPUs (AMD EPYC)"}, {"method": "r²SCAN0", "program": "our DFT code", "values": {"formation energy": -0.918}, "volume_above_measured_percent": 2.5, "vCPU_hours": 4.1, "longest_run": "Our DFT code, r²SCAN0 relaxation (22 atoms, 15 k-points, 7 steps): 3.6 min on 32 vCPUs (Intel Xeon)"}, {"method": "r²SCANh", "program": "our DFT code", "values": {"formation energy": -0.877}, "volume_above_measured_percent": 3.2, "vCPU_hours": 2.0, "longest_run": "Our DFT code, r²SCANh relaxation (22 atoms, 15 k-points, 7 steps): 63 s on 32 vCPUs (AMD EPYC)"}]}, "without_a_value": [{"methods": ["r²SCAN-L in VASP"], "why": "Our set-up doesn't run it."}, {"methods": ["OFR2 in VASP"], "why": "Our set-up doesn't run it."}], "notes_on_the_results": {"notes_on_several_methods": [{"methods": ["PBE+D3", "revPBE+D3", "rVV10", "r²SCAN+D3", "r²SCAN+D4", "HSE06+D3"], "note": "Its formation energy is from bcc Na (space group Im-3m), fcc In (space group Fm-3m, not its usual form), Ge (space group Fd-3m) and trigonal Se (space group P3_121)."}]}}